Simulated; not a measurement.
{"formula": "Rh2AuGa", "space_group": "P4/mmm", "property": "Bader charges", "method": {"name": "r²SCAN, with Bader's analysis of the density", "program": "our DFT code", "known_error": "In our tests on over 100 crystals, our DFT code's and VASP's mean charges of an element differed by 0.01 e in the median, and by about 0.3 e at most, in perchlorates, where our DFT code's match a calculation with all the electrons."}, "notes": ["A Bader charge is not an oxidation state: in a salt it's usually smaller, and in an alloy it also counts how the atoms share the space.", "Our own script averages the atoms' charges, and gives any maximum of the density on a bond between two like atoms of a non-metal or metalloid to those atoms.", "Electrons between the atoms, as in an electride, count as an atom's unless the density has a maximum there.", "The values leave out spin–orbit coupling."], "structure": {"cell": {"a": 2.945, "c": 6.762}, "sites": [["Rh", "2g", 0, 0, 0.2843], ["Au", "1c", 0.5, 0.5, 0], ["Ga", "1d", 0.5, 0.5, 0.5]], "relaxed_in": "r²SCAN", "starting_structure": "a calculated one from the Alexandria database"}, "values": {"mean_charges_e": {"Rh": -0.27, "Au": -0.18, "Ga": 0.71}, "mean_basin_volumes_Å3": {"Rh": 15.4, "Au": 17.6, "Ga": 10.2}}, "ground_state": {"method": "r²SCAN", "program": "our DFT code", "energy_above_hull_meV_per_atom": 65, "magnetic_order": "none"}, "run_times": {"this_property": ["Our DFT code, r²SCAN single point with Bader charges (4 atoms, 3,388 k-points): 13 s on 4 vCPUs (AMD EPYC)."]}}